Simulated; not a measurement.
{"material": "amorphous SiO₂/largely crystalline HfO₂ with an oxide layer of 75% Sn and 25% Ag", "family": "dipole layers between amorphous silica and largely crystalline hafnia", "design": {"dopant": "Sn", "codopant": "Ag", "share": 25}, "added_cations_1e14_per_cm2": {"Ag": 1.81, "Sn": 5.44}, "method": "Learned potentials made this structure. NEP89 quenched the two films, and PET-MAD relaxed them, and then, with every mass set to 25 u, melted the middle of the stack at 5000 K, held it at 3200 K for 4.5 ps, cooled it to 1400 K in 9 ps and then to 100 K, and relaxed it. r²SCAN at 500 eV (PAW, Γ point, dipole correction) then relaxed it for up to 12 steps, towards 0.12 eV/Å. Atoms tagged 0 stayed where the potentials put them, and those tagged 2 moved as one body. The undoped stacks' and crystalline oxides' values were calculated beforehand in the DFT code, with the same PAW files. A threshold shift is the vacuum step of a blank, which is the same stack with a layer of HfO₂, less this stack's.", "check_against_measurements": "This method missed its check: for six elements, differences between mean shifts were 0.32 V off, where 0.25 was allowed and predicting no change gives 0.44. That supports a large change's direction, and not its size. The other quantities are unchecked. No measured shift was compared for Ag. No measured shift was compared for Sn.", "limits": "There is no silicon channel, gate metal or fixed charge, and the layer was put at the interface by hand. The potentials have no explicit long-range electrostatics. PET-MAD's energies favour large dipoles more than r²SCAN's do, so it probably exaggerates differences between layers. The slab's free faces can set its gap. The melt's height is fixed by an assumed volume for each oxide, which the added thickness mostly repeats.", "note": "This is one small glass. Its step scatters from glass to glass by 0.6 to 1.2 V, depending on the layer, so only the mean of many is a prediction. A state's shares are as the DFT code divides it among the atoms, and another division would give other shares.", "zero_of_the_shifts": "The blank only adds HfO₂ to HfO₂, which should shift nothing, yet its vacuum step lies 0.26 ± 0.05 V from that of the stack with no layer, for an unknown cause. So the zero of these shifts is unsure by about that much, and those from the blank were mostly more negative than the measured ones. This layer's mean shift is negative from the blank and positive from the stack with no layer, so the calculation doesn't show which way it moves a threshold.", "threshold_shift_of_all_cells_V": {"mean": -0.268, "standard_error": 0.071, "cells": 116, "mean_from_the_stack_with_no_layer": 0.018}, "r2SCAN": {"vacuum_step_hafnia_less_silica_eV": -1.962, "slab_gap_eV": 2.008, "highest_filled_state_shares": {"O": 0.66, "Si": 0.04, "Hf": 0.0, "Sn": 0.0, "Ag": 0.3}, "lowest_empty_state_shares": {"O": 0.6, "Si": 0.01, "Hf": 0.09, "Sn": 0.28, "Ag": 0.02}, "threshold_shift_V": 0.872, "largest_force_left_eV_per_angstrom": 0.115, "dopants": {"Ag": {"effective_coordination_number": 3.62, "oxygen_bond_angstrom": 2.41, "share_of_its_oxygens_on_Si": 0.8, "share_of_its_oxygens_on_Hf": 0.3}, "Sn": {"effective_coordination_number": 4.98, "oxygen_bond_angstrom": 2.021, "share_of_its_oxygens_on_Si": 0.12, "share_of_its_oxygens_on_Hf": 0.76}}, "Si_O_Si_bridges": 43, "oxygens_on_one_Si": 10, "O_O_bonds": 0}, "structure_from_the_learned_potentials": {"cell_angstrom": [10.5, 10.5, 29.0], "elements": "O O O Si O O Si Si O O O O O O Si O O Si Si O O O Si O O Si Si Si Si O O O Si Si O O O O O O O O O Si O Si O O O O O O Si Si Si O Si O Si O Si O O Si O Si Si O O O O O O O Hf Hf O O O Hf O O O Hf O Hf Hf O O O O Hf O Hf O O Hf O Hf O Hf O O Hf O Hf O O O O O O Hf O O O O Hf Hf Hf O O O O O Hf O Hf O O O Hf Hf Hf O O Hf O Hf O O O O O Sn Sn O O Ag O Ag Sn Sn O O O O Sn O O Sn O O O O", "tags": "010101000100110001111001111100000010100001110011001100111000000011110011212111122111122221111111211112222122122221112211222111121211211221221121111111111111111111111", "positions_angstrom": [[1.491, 1.993, 8.743], [2.756, 3.714, 10.396], [9.067, 2.102, 5.237], [5.225, 9.056, 12.924], [9.126, 8.83, 7.394], [1.717, 6.842, 12.541], [10.117, 4.784, 8.118], [3.852, 3.66, 6.406], [1.049, 8.034, 7.461], [5.187, 8.615, 9.841], [8.272, 7.332, 5.394], [5.706, 0.946, 7.964], [8.072, 3.835, 11.115], [0.263, 10.155, 9.029], [5.2, 6.271, 7.02], [8.322, 10.027, 5.199], [3.523, 3.583, 7.966], [0.523, 1.108, 9.723], [3.864, 3.879, 11.547], [0.04, 3.436, 12.07], [7.578, 7.556, 10.461], [2.605, 4.09, 5.493], [10.39, 8.672, 8.397], [1.131, 0.932, 11.274], [9.494, 6.305, 11.89], [6.837, 2.8, 11.304], [6.67, 8.877, 10.368], [9.609, 3.515, 10.748], [1.323, 4.971, 5.868], [8.034, 4.657, 5.59], [4.728, 7.453, 6.014], [4.507, 6.543, 8.468], [7.152, 0.854, 8.715], [3.943, 8.838, 6.31], [2.851, 7.481, 10.203], [4.949, 4.838, 6.316], [10.126, 4.642, 9.7], [9.481, 3.463, 7.414], [6.614, 1.457, 5.518], [8.233, 0.871, 7.496], [0.058, 4.29, 5.128], [7.428, 9.925, 9.434], [3.321, 2.646, 12.674], [3.962, 7.896, 9.096], [1.112, 4.947, 7.496], [1.286, 8.006, 5.849], [9.704, 2.031, 10.009], [3.891, 1.472, 9.738], [4.82, 10.1, 5.884], [6.773, 6.34, 7.281], [6.966, 2.134, 12.79], [9.484, 8.758, 12.052], [9.26, 3.594, 5.797], [5.319, 1.043, 6.373], [2.97, 2.609, 9.164], [3.989, 8.163, 12.348], [3.913, 1.389, 13.754], [9.29, 6.03, 7.479], [9.034, 8.709, 5.77], [0.013, 8.662, 5.12], [8.076, 6.075, 6.398], [2.578, 8.879, 5.46], [1.52, 6.485, 5.371], [8.101, 0.973, 5.873], [3.835, 5.488, 11.876], [3.082, 6.93, 11.744], [9.124, 7.549, 10.958], [10.074, 7.712, 9.645], [3.565, 8.89, 7.889], [4.25, 2.17, 5.977], [4.676, 0.059, 13.233], [6.417, 9.423, 11.875], [6.897, 5.511, 23.173], [7.483, 0.848, 15.12], [4.185, 5.748, 23.273], [4.175, 10.421, 19.549], [10.038, 0.61, 16.721], [0.181, 2.925, 18.148], [3.758, 5.243, 14.529], [4.302, 1.845, 23.312], [8.209, 0.396, 23.315], [4.538, 6.198, 18.277], [7.961, 1.525, 18.146], [10.366, 7.369, 16.903], [2.498, 6.629, 19.964], [6.967, 7.438, 22.487], [1.403, 3.704, 21.704], [5.264, 7.461, 23.706], [10.483, 3.628, 23.292], [3.158, 3.985, 17.65], [4.205, 7.569, 16.28], [1.165, 2.085, 12.914], [1.652, 6.193, 16.743], [6.011, 2.337, 18.428], [8.31, 1.49, 20.964], [9.13, 5.621, 17.332], [9.56, 9.218, 23.108], [1.525, 8.848, 17.09], [3.834, 5.081, 19.655], [7.2, 6.97, 19.025], [10.355, 2.516, 16.01], [8.026, 8.196, 23.88], [8.312, 6.321, 21.342], [9.176, 5.248, 22.867], [5.692, 2.095, 21.88], [2.87, 7.478, 17.836], [2.716, 2.254, 22.231], [4.896, 5.535, 21.458], [2.178, 0.744, 19.702], [2.331, 5.16, 22.71], [2.98, 0.137, 23.472], [8.484, 9.152, 21.398], [6.387, 4.016, 21.725], [5.531, 3.771, 19.764], [3.294, 9.649, 21.202], [2.391, 3.65, 19.964], [10.259, 6.908, 23.353], [4.175, 9.075, 22.942], [5.956, 7.752, 17.745], [1.151, 10.328, 15.642], [4.633, 3.795, 23.787], [5.493, 0.156, 23.433], [8.02, 3.435, 22.771], [9.765, 6.458, 14.9], [10.306, 7.291, 18.874], [8.849, 6.035, 19.393], [4.244, 8.763, 18.597], [9.387, 1.94, 22.65], [8.691, 3.436, 15.364], [0.208, 0.49, 23.26], [9.079, 8.712, 16.407], [0.018, 7.433, 13.273], [6.829, 0.255, 21.807], [8.238, 5.393, 15.565], [2.45, 0.814, 14.155], [2.878, 7.488, 23.168], [1.689, 0.358, 21.739], [1.829, 1.588, 16.583], [1.295, 6.966, 21.961], [5.8, 8.909, 21.539], [0.242, 2.06, 21.012], [0.099, 5.298, 21.239], [0.837, 8.934, 22.076], [8.27, 4.038, 19.84], [5.258, 6.437, 14.901], [2.245, 2.298, 18.38], [5.963, 0.641, 19.882], [4.177, 1.504, 18.234], [3.21, 10.25, 10.792], [10.494, 1.303, 14.343], [8.418, 0.061, 13.089], [9.25, 2.364, 19.436], [2.558, 4.63, 15.893], [1.186, 3.625, 14.916], [5.406, 3.568, 11.267], [6.591, 4.846, 14.402], [5.875, 8.122, 14.056], [8.133, 10.426, 16.729], [6.986, 1.851, 9.986], [6.315, 3.21, 16.742], [6.684, 2.692, 14.791], [6.543, 9.598, 17.475], [4.738, 2.208, 14.818], [0.763, 8.898, 14.396], [6.765, 6.662, 16.23]]}, "structure_after_r2SCAN": {"cell_angstrom": [10.5, 10.5, 29.0], "elements": "O O O Si O O Si Si O O O O O O Si O O Si Si O O O Si O O Si Si Si Si O O O Si Si O O O O O O O O O Si O Si O O O O O O Si Si Si O Si O Si O Si O O Si O Si Si O O O O O O O Hf Hf O O O Hf O O O Hf O Hf Hf O O O O Hf O Hf O O Hf O Hf O Hf O O Hf O Hf O O O O O O Hf O O O O Hf Hf Hf O O O O O Hf O Hf O O O Hf Hf Hf O O Hf O Hf O O O O O Sn Sn O O Ag O Ag Sn Sn O O O O Sn O O Sn O O O O", "tags": "010101000100110001111001111100000010100001110011001100111000000011110011212111122111122221111111211112222122122221112211222111121211211221221121111111111111111111111", "positions_angstrom": [[1.491, 1.993, 8.743], [2.742, 3.723, 10.404], [9.067, 2.102, 5.237], [5.388, 9.156, 12.906], [9.126, 8.83, 7.394], [1.828, 7.115, 12.673], [10.117, 4.784, 8.118], [3.852, 3.66, 6.406], [1.049, 8.034, 7.461], [5.266, 8.587, 9.796], [8.272, 7.332, 5.394], [5.706, 0.946, 7.964], [8.115, 3.883, 11.062], [0.266, 10.152, 9.041], [5.2, 6.271, 7.02], [8.322, 10.027, 5.199], [3.523, 3.583, 7.966], [0.534, 1.105, 9.722], [3.927, 3.976, 11.465], [0.088, 3.469, 12.043], [7.635, 7.551, 10.473], [2.605, 4.09, 5.493], [10.39, 8.672, 8.397], [1.198, 0.968, 11.248], [9.591, 6.358, 11.914], [6.85, 2.889, 11.22], [6.737, 8.874, 10.328], [9.647, 3.522, 10.732], [1.323, 4.971, 5.868], [8.034, 4.657, 5.59], [4.728, 7.453, 6.014], [4.507, 6.543, 8.468], [7.152, 0.854, 8.715], [3.943, 8.838, 6.31], [2.892, 7.617, 10.249], [4.949, 4.838, 6.316], [10.168, 4.653, 9.697], [9.481, 3.463, 7.414], [6.614, 1.457, 5.518], [8.233, 0.871, 7.496], [0.058, 4.29, 5.128], [7.482, 9.927, 9.399], [3.511, 2.753, 12.642], [3.997, 7.912, 9.09], [1.112, 4.947, 7.496], [1.286, 8.006, 5.849], [9.718, 2.029, 10.02], [3.904, 1.518, 9.77], [4.82, 10.1, 5.884], [6.773, 6.34, 7.281], [6.919, 2.249, 12.714], [9.531, 8.817, 12.028], [9.26, 3.594, 5.797], [5.319, 1.043, 6.373], [2.963, 2.621, 9.164], [4.146, 8.231, 12.377], [4.112, 1.499, 13.716], [9.29, 6.03, 7.479], [9.034, 8.709, 5.77], [0.013, 8.662, 5.12], [8.076, 6.075, 6.398], [2.578, 8.879, 5.46], [1.52, 6.485, 5.371], [8.101, 0.973, 5.873], [3.808, 5.578, 11.786], [3.15, 7.063, 11.785], [9.18, 7.573, 10.957], [10.116, 7.705, 9.645], [3.565, 8.89, 7.889], [4.25, 2.17, 5.977], [4.885, 0.161, 13.235], [6.519, 9.5, 11.8], [7.341, 5.902, 23.02], [7.647, 1.057, 15.087], [4.629, 6.139, 23.12], [4.596, 10.733, 19.273], [10.184, 0.657, 16.559], [0.468, 3.168, 17.942], [3.87, 5.453, 14.365], [4.745, 2.236, 23.159], [8.653, 0.787, 23.162], [4.802, 6.498, 18.116], [8.307, 1.916, 17.994], [10.419, 7.696, 16.626], [2.822, 6.961, 19.889], [7.41, 7.829, 22.334], [1.847, 4.095, 21.551], [5.707, 7.852, 23.553], [10.926, 4.019, 23.139], [3.337, 4.287, 17.361], [4.315, 7.805, 16.114], [1.342, 2.205, 12.806], [1.735, 6.494, 16.514], [6.346, 2.715, 18.312], [8.745, 1.849, 20.816], [9.294, 5.811, 17.283], [10.003, 9.61, 22.955], [1.725, 9.122, 17.007], [4.218, 5.456, 19.574], [7.391, 7.39, 18.964], [10.481, 2.603, 15.873], [8.469, 8.587, 23.726], [8.756, 6.712, 21.189], [9.619, 5.639, 22.714], [6.136, 2.486, 21.726], [3.012, 7.725, 17.696], [3.159, 2.646, 22.078], [5.339, 5.926, 21.305], [2.607, 1.1, 19.528], [2.775, 5.552, 22.557], [3.424, 0.528, 23.319], [8.928, 9.543, 21.245], [6.831, 4.408, 21.572], [5.87, 4.132, 19.62], [3.78, 10.094, 21.034], [2.781, 4.008, 19.771], [10.702, 7.299, 23.2], [4.618, 9.466, 22.789], [6.186, 8.085, 17.601], [1.386, 10.502, 15.554], [5.076, 4.186, 23.634], [5.937, 0.547, 23.28], [8.464, 3.826, 22.618], [9.684, 6.574, 14.853], [10.592, 7.598, 18.634], [9.093, 6.467, 19.223], [4.405, 8.983, 18.453], [9.83, 2.331, 22.496], [8.895, 3.556, 15.148], [0.651, 0.881, 23.107], [8.711, 8.745, 16.716], [0.013, 7.53, 13.28], [7.273, 0.646, 21.654], [8.26, 5.416, 15.635], [2.647, 0.866, 14.036], [3.322, 7.879, 23.015], [2.132, 0.75, 21.586], [2.012, 1.705, 16.499], [1.738, 7.357, 21.808], [6.243, 9.3, 21.386], [0.657, 2.474, 20.851], [0.532, 5.667, 21.113], [1.28, 9.326, 21.922], [8.556, 4.418, 19.784], [5.385, 6.584, 14.837], [2.572, 2.616, 18.187], [6.32, 1.066, 19.748], [4.54, 1.896, 18.036], [3.279, 10.237, 10.732], [10.713, 1.39, 14.227], [8.455, 0.1, 13.132], [9.59, 2.778, 19.306], [2.584, 4.919, 15.68], [1.305, 3.745, 14.777], [5.461, 3.73, 11.094], [6.691, 4.999, 14.274], [6.102, 8.245, 14.014], [8.219, 10.663, 16.755], [7.001, 1.873, 9.963], [6.694, 3.643, 16.607], [6.826, 2.875, 14.672], [6.462, 10.105, 17.49], [4.901, 2.312, 14.821], [0.426, 8.882, 14.779], [6.831, 6.755, 16.206]]}, "run_times": ["melt and quench of 2 cells with the learned potential PET-MAD, 64 runs (165 atoms): 2,189 to 5,012 s each on 4 vCPUs (AMD EPYC, Intel Xeon).", "r²SCAN relaxation, 127 runs (165 atoms): 136 to 1,533 s each on 16 vCPUs (AMD EPYC, Intel Xeon).", "HSE06 single point, 4 runs (165 atoms): 758 to 1,166 s each on 16 vCPUs (Intel Xeon)."]}